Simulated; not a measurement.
{"formula": "KNaAs2O6", "space_group": "C2/c", "property": "orbital make-up of the electronic states", "method": {"name": "r²SCAN, with Löwdin's projections of the states", "program": "our DFT code", "known_error": "In our tests on 61 crystals, our DFT code and VASP agreed within 0.05 eV on a centre and 1 point on a share nine times in ten, but another choice of orbitals often changes a share by 10 to 60% of itself, and typically moves a centre by 0.1 eV, or by 0.3 for an early metal's d and 0.7 for a metal's p."}, "notes": ["Our DFT code projects the states on free atoms' orbitals, made orthogonal by Löwdin's method, and our own script averages over energy, so counts and shares are approximate.", "A shell's centre is the mean energy of the middle 80% of its filled states, over all its element's atoms, and its marks are the means around their 10% and 90% points. Its count includes its share of the bonds, so a formally empty shell has one too.", "What a shell has below the lowest energy that is counted, as in the 2s bands of N, O and F, is left out, so its count can be short.", "Energies are from the valence-band top, and states are counted down to −12 eV, or −17 for K 3p and As 4s. A shell may have gaps between its marks, so its centre is a mean and needn't be a level. Weight in a distant band can pull a mark far out, and the centre too.", "The shares of the highest filled and the lowest empty state are means over any states that are degenerate with them. Those within 0.3 eV can differ, since a flatter band nearby can outweigh that state.", "The remaining notes are on the crystal's structure and ground state.", "The gap in r²SCAN is typically 20 to 30% too narrow, by our tests."], "caution": "Some of these results are doubtful; see the notes after them.", "structure": {"cell": {"a": 10.882, "b": 11.253, "c": 4.894, "beta": 93.63}, "sites": [["K", "4e", 0, 0.107, 0.25], ["Na", "4e", 0, 0.7048, 0.25], ["As", "8f", 0.2183, 0.4116, 0.2562], ["O", "8f", 0.1252, 0.3049, 0.1557], ["O", "8f", 0.1314, 0.1028, 0.7385], ["O", "8f", 0.1733, 0.4528, 0.5868]], "relaxed_in": "r²SCAN", "starting_structure": "a calculated one from the Alexandria database"}, "values": {"filled_shells": {"K 3p": {"electrons_per_atom": 6.0, "centre_eV": -10.55, "lower_mark_eV": -10.8, "upper_mark_eV": -10.3}, "As 4s": {"electrons_per_atom": 0.5, "centre_eV": -8.29, "lower_mark_eV": -10.1, "upper_mark_eV": -5.2}, "As 4p": {"electrons_per_atom": 1.3, "centre_eV": -4.44, "lower_mark_eV": -8.0, "upper_mark_eV": -1.7}, "O 2p": {"electrons_per_atom": 5.0, "centre_eV": -2.14, "lower_mark_eV": -6.0, "upper_mark_eV": -0.4}}, "shares_within_0.3_eV_of_the_valence_band_top_percent": {"O 2p": 97, "As 4p": 1, "the rest": 2}, "shares_within_0.3_eV_of_the_conduction_band_bottom_percent": {"O 2p": 25, "As 4s": 23, "As 4p": 2, "the rest": 50}, "shares_of_the_highest_filled_state_percent": {"O 2p": 98, "As 4p": 1, "the rest": 2}, "shares_of_the_lowest_empty_state_percent": {"O 2p": 22, "As 4s": 21, "As 4p": 2, "the rest": 56}}, "ground_state": {"method": "r²SCAN", "program": "our DFT code", "energy_above_hull_meV_per_atom": 29, "magnetic_order": "none"}, "notes_on_the_results": {"notes": ["The highest energy at which K 3p holds most of the states is −10.39 eV, and the next band begins 0.25 eV above that.", "The rest of the states lies in shells that aren't named, such as most elements' outer s, or in no orbital, as between the atoms. At the conduction-band bottom it is so large that the named shells are a poor description. Most metals' empty p shells aren't projected on, so their neighbours' counts and shares take in part of that weight."]}, "run_times": {"this_property": ["Our DFT code, r²SCAN single point with density of states (20 atoms, 80 k-points, 588-point k-mesh for the density of states): 40 s on 16 vCPUs (Intel Xeon)."]}}